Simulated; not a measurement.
{"material": "amorphous SiO₂/largely crystalline HfO₂ with an oxide layer of 50% Al and 50% Mg, at 3.6×10¹⁴ cations/cm²", "family": "thinner and thicker dipole layers between amorphous silica and largely crystalline hafnia", "design": {"dopant": "Mg", "codopant": "Al", "share": 50, "cations": 4}, "added_cations_1e14_per_cm2": {"Al": 1.81, "Mg": 1.81}, "method": "Learned potentials made this structure. NEP89 quenched the two films, and PET-MAD relaxed them, and then, with every mass set to 25 u, melted the middle of the stack at 5000 K, held it at 3200 K for 4.5 ps, cooled it to 1400 K in 9 ps and then to 100 K, and relaxed it. r²SCAN at 500 eV (PAW, Γ point, dipole correction) then relaxed it for up to 12 steps, towards 0.12 eV/Å. Atoms tagged 0 stayed where the potentials put them, and those tagged 2 moved as one body. The undoped stacks' and crystalline oxides' values were calculated beforehand in the DFT code, with the same PAW files. A threshold shift is the vacuum step of a blank, which is the same stack with a layer of HfO₂, less this stack's. The blank's layer has as many cations as this one. What HSE06 adds to the blank is taken from a blank with eight. No cell was tested for whether bonds still join the silica to the hafnia.", "check_against_measurements": "At this dose the method failed its check. With La, Al and Y, mean shifts from the blank were 0.165 V off, where predicting no shift gives 0.166, though the three came out in the measured order. From the stack with no layer, which wasn't the check's zero, they were 0.05 V off. The measured values were interpolated or scaled from other doses, and the other elements and quantities are unchecked at this one. Measured with Al alone, in other stacks: +40 mV for each 10¹⁴/cm² (Suarez-Segovia et al., IEEE Electron Device Letters), and +0.12 V for 0.56 nm of its oxide (Zheng et al., IEEE Transactions on Electron Devices, 2022). Measured with Mg alone, in other stacks: −0.2 V (Ritzenthaler et al., ICICDT 2015) and −0.5 V (Sato et al., VLSI Symposium 2008), both at unknown doses.", "limits": "There is no silicon channel, gate metal or fixed charge, and the layer was put at the interface by hand. The potentials have no explicit long-range electrostatics. PET-MAD's energies favour large dipoles more than r²SCAN's do, so it probably exaggerates differences between layers. The slab's free faces can set its gap. The melt's height is fixed by an assumed volume for each oxide, which the added thickness mostly repeats.", "note": "This is one small glass. Its step scatters from glass to glass by 0.6 to 1.2 V, depending on the layer, so only the mean of many is a prediction. A state's shares are as the DFT code divides it among the atoms, and another division would give other shares.", "zero_of_the_shifts": "The blank only adds HfO₂ to HfO₂, which should shift nothing, yet its vacuum step lies 0.21 ± 0.05 V from that of the stack with no layer, for an unknown cause. So the zero of these shifts is unsure by about that much, and those from the blank were mostly more negative than the measured ones. This layer's mean shift is negative from the blank and positive from the stack with no layer, so the calculation doesn't show which way it moves a threshold.", "threshold_shift_of_all_cells_V": {"mean": -0.054, "standard_error": 0.075, "cells": 126, "mean_from_the_stack_with_no_layer": 0.156}, "r2SCAN": {"vacuum_step_hafnia_less_silica_eV": -2.29, "slab_gap_eV": 3.525, "highest_filled_state_shares": {"O": 0.95, "Si": 0.03, "Hf": 0.0, "Al": 0.0, "Mg": 0.01}, "lowest_empty_state_shares": {"O": 0.5, "Si": 0.01, "Hf": 0.5, "Al": 0.0, "Mg": 0.0}, "threshold_shift_V": 1.965, "largest_force_left_eV_per_angstrom": 0.089, "dopants": {"Al": {"effective_coordination_number": 3.9, "oxygen_bond_angstrom": 1.75, "share_of_its_oxygens_on_Si": 0.86, "share_of_its_oxygens_on_Hf": 0.14}, "Mg": {"effective_coordination_number": 3.64, "oxygen_bond_angstrom": 1.976, "share_of_its_oxygens_on_Si": 0.38, "share_of_its_oxygens_on_Hf": 0.88}}, "Si_O_Si_bridges": 37, "oxygens_on_one_Si": 22, "O_O_bonds": 0}, "structure_from_the_learned_potentials": {"cell_angstrom": [10.5, 10.5, 28.0], "elements": "O Si O O O O Si O O O Si O O O Si O O Si O Si O Si O O O Si O Si Si O Si Si O O O O Si O O O O O Si O O O O O Si Si Si Si O O O O O O O O Si O O Si Si Si O O Si O Si O Hf O O O Hf Hf Hf O O O Hf Hf O O O Hf Hf O O Hf O O O O Hf O O Hf Hf Hf O O O O O O Hf O Hf O O O O O Hf O Hf Hf O Hf O Hf O O O O O O Hf O Hf O O O O O Hf Hf O O O O O Al Al O Mg O O Mg O", "tags": "101011110110010110111010100010111101110000100001001010100100000101101100222222211122122112121111122112221122211121212121212121212211221212111211111111111", "positions_angstrom": [[9.391, 9.854, 14.505], [9.276, 6.598, 9.013], [1.15, 9.852, 9.805], [2.996, 5.014, 5.296], [7.684, 1.465, 11.501], [6.88, 6.549, 12.009], [0.44, 9.01, 18.189], [10.336, 9.859, 12.1], [1.563, 6.036, 7.027], [8.957, 6.386, 10.581], [10.376, 10.436, 10.631], [9.256, 2.443, 7.58], [2.486, 1.594, 9.02], [8.669, 0.921, 16.394], [8.118, 1.306, 7.469], [8.93, 10.152, 9.984], [4.75, 8.174, 11.892], [5.619, 5.34, 8.567], [2.976, 0.365, 11.415], [2.538, 0.201, 9.88], [1.244, 5.576, 12.977], [3.418, 9.474, 7.55], [6.031, 0.432, 16.871], [8.483, 7.932, 8.494], [5.306, 10.489, 12.83], [4.455, 5.193, 5.999], [5.246, 6.572, 5.636], [1.819, 4.564, 6.363], [9.251, 9.905, 16.063], [4.248, 5.209, 7.657], [3.906, 0.733, 12.668], [0.301, 3.088, 10.398], [2.424, 3.533, 14.127], [9.349, 3.615, 10.841], [0.328, 7.123, 8.959], [4.298, 5.539, 12.512], [5.932, 9.256, 11.936], [1.466, 3.539, 11.472], [0.644, 3.569, 8.868], [4.739, 2.2, 7.713], [10.146, 8.079, 6.585], [4.772, 8.794, 6.974], [8.508, 6.358, 12.134], [6.522, 4.073, 8.048], [7.016, 1.912, 6.435], [3.622, 9.763, 9.153], [6.17, 6.789, 8.095], [6.318, 9.903, 10.472], [5.922, 2.996, 6.957], [5.887, 7.631, 6.721], [7.529, 0.456, 10.25], [8.675, 8.676, 7.069], [4.861, 5.201, 15.358], [8.685, 10.321, 7.118], [0.223, 1.502, 10.582], [0.257, 4.085, 6.26], [2.465, 3.141, 6.884], [1.583, 5.045, 17.554], [2.119, 8.528, 7.403], [7.323, 1.287, 8.884], [10.026, 3.853, 7.714], [3.101, 0.407, 6.817], [5.366, 3.873, 5.697], [5.74, 5.457, 11.724], [0.922, 7.451, 7.466], [1.213, 3.96, 13.02], [8.664, 5.045, 12.993], [9.201, 5.213, 8.114], [1.255, 6.472, 16.869], [5.436, 5.287, 10.153], [3.167, 1.871, 7.565], [7.318, 8.254, 6.231], [9.564, 2.42, 21.174], [8.209, 9.424, 22.635], [2.958, 5.92, 22.645], [8.208, 5.919, 22.636], [9.576, 5.918, 21.168], [6.907, 4.167, 22.274], [9.576, 9.421, 21.166], [8.91, 5.834, 18.913], [4.162, 2.299, 12.702], [4.516, 9.982, 18.968], [1.662, 7.669, 22.275], [6.914, 7.67, 22.266], [4.236, 5.427, 18.461], [8.15, 0.684, 20.685], [5.759, 2.422, 22.703], [9.602, 2.484, 15.305], [4.699, 6.477, 16.756], [2.9, 4.162, 20.694], [0.363, 6.431, 15.542], [1.654, 0.672, 22.282], [4.837, 8.305, 15.624], [0.809, 1.593, 15.493], [0.533, 7.402, 17.989], [8.512, 3.64, 16.515], [2.701, 1.794, 15.47], [0.506, 2.42, 22.704], [5.429, 4.167, 20.89], [8.209, 3.158, 12.416], [2.933, 3.998, 18.594], [4.324, 5.92, 21.172], [0.18, 4.167, 20.892], [5.768, 5.925, 22.694], [6.453, 7.06, 17.492], [9.676, 2.607, 19.083], [2.913, 7.672, 20.69], [5.428, 0.674, 20.89], [4.312, 2.421, 21.181], [2.514, 2.411, 17.397], [2.977, 0.617, 18.527], [2.026, 7.962, 13.791], [5.77, 9.418, 22.696], [2.998, 0.002, 16.556], [5.439, 7.671, 20.878], [0.236, 9.653, 16.707], [6.907, 0.673, 22.273], [4.892, 2.54, 15.382], [4.324, 9.422, 21.174], [8.139, 7.686, 18.5], [2.95, 2.423, 22.663], [3.055, 8.979, 15.226], [8.151, 4.161, 20.686], [6.728, 2.121, 16.153], [0.517, 5.923, 22.699], [10.322, 3.2, 13.522], [2.958, 9.423, 22.646], [3.08, 0.267, 14.051], [0.18, 0.674, 20.891], [2.899, 0.684, 20.695], [4.549, 3.889, 13.793], [2.689, 7.272, 16.53], [1.656, 4.167, 22.281], [8.201, 2.422, 22.654], [4.189, 2.32, 19.139], [0.191, 7.67, 20.882], [6.987, 9.316, 18.827], [8.164, 7.672, 20.681], [6.306, 0.574, 18.921], [8.409, 3.861, 18.536], [6.837, 2.528, 18.197], [0.516, 9.417, 22.697], [8.299, 8.709, 16.624], [1.642, 9.728, 18.907], [6.246, 4.039, 12.446], [9.032, 9.186, 12.984], [0.561, 6.891, 13.878], [7.803, 2.323, 14.328], [3.227, 7.172, 12.384], [7.369, 8.992, 12.638], [9.512, 7.414, 13.009], [6.342, 9.009, 16.676], [9.568, 9.182, 19.026]]}, "structure_after_r2SCAN": {"cell_angstrom": [10.5, 10.5, 28.0], "elements": "O Si O O O O Si O O O Si O O O Si O O Si O Si O Si O O O Si O Si Si O Si Si O O O O Si O O O O O Si O O O O O Si Si Si Si O O O O O O O O Si O O Si Si Si O O Si O Si O Hf O O O Hf Hf Hf O O O Hf Hf O O O Hf Hf O O Hf O O O O Hf O O Hf Hf Hf O O O O O O Hf O Hf O O O O O Hf O Hf Hf O Hf O Hf O O O O O O Hf O Hf O O O O O Hf Hf O O O O O Al Al O Mg O O Mg O", "tags": "101011110110010110111010100010111101110000100001001010100100000101101100222222211122122112121111122112221122211121212121212121212211221212111211111111111", "positions_angstrom": [[9.212, 10.007, 14.529], [9.276, 6.598, 9.013], [1.13, 9.892, 9.868], [2.996, 5.014, 5.296], [7.646, 1.552, 11.513], [6.815, 6.663, 11.944], [0.198, 9.222, 18.236], [10.314, 9.957, 12.181], [1.563, 6.036, 7.027], [8.941, 6.424, 10.58], [10.366, 10.5, 10.694], [9.256, 2.443, 7.58], [2.486, 1.594, 9.02], [8.52, 1.133, 16.399], [8.118, 1.306, 7.469], [8.905, 10.187, 10.073], [4.669, 8.337, 11.972], [5.619, 5.34, 8.567], [2.979, 0.426, 11.415], [2.541, 0.21, 9.883], [1.126, 5.714, 12.987], [3.418, 9.474, 7.55], [5.862, 0.638, 16.899], [8.483, 7.932, 8.494], [5.26, 10.654, 12.886], [4.455, 5.193, 5.999], [5.246, 6.572, 5.636], [1.819, 4.564, 6.363], [9.064, 10.104, 16.082], [4.248, 5.209, 7.657], [3.838, 0.854, 12.695], [0.261, 3.149, 10.409], [2.32, 3.699, 14.12], [9.306, 3.687, 10.84], [0.328, 7.123, 8.959], [4.232, 5.682, 12.49], [5.86, 9.4, 11.992], [1.398, 3.651, 11.488], [0.644, 3.569, 8.868], [4.739, 2.2, 7.713], [10.146, 8.079, 6.585], [4.772, 8.794, 6.974], [8.438, 6.465, 12.114], [6.522, 4.073, 8.048], [7.016, 1.912, 6.435], [3.622, 9.763, 9.153], [6.17, 6.789, 8.095], [6.259, 10.004, 10.516], [5.922, 2.996, 6.957], [5.887, 7.631, 6.721], [7.504, 0.513, 10.281], [8.675, 8.676, 7.069], [4.634, 5.389, 15.37], [8.685, 10.321, 7.118], [0.195, 1.569, 10.626], [0.257, 4.085, 6.26], [2.465, 3.141, 6.884], [1.324, 5.259, 17.595], [2.119, 8.528, 7.403], [7.323, 1.287, 8.884], [10.026, 3.853, 7.714], [3.101, 0.407, 6.817], [5.366, 3.873, 5.697], [5.673, 5.562, 11.707], [0.922, 7.451, 7.466], [1.112, 4.101, 13.015], [8.571, 5.163, 12.992], [9.201, 5.213, 8.114], [1.034, 6.694, 16.907], [5.392, 5.308, 10.147], [3.167, 1.871, 7.565], [7.318, 8.254, 6.231], [9.265, 2.659, 21.212], [7.91, 9.663, 22.673], [2.66, 6.159, 22.683], [7.91, 6.158, 22.674], [9.278, 6.158, 21.206], [6.609, 4.406, 22.312], [9.278, 9.66, 21.204], [8.653, 6.076, 18.978], [4.042, 2.43, 12.73], [4.246, 10.232, 18.998], [1.363, 7.908, 22.313], [6.615, 7.909, 22.304], [3.994, 5.623, 18.461], [7.852, 0.923, 20.723], [5.46, 2.661, 22.741], [9.476, 2.71, 15.331], [4.476, 6.672, 16.752], [2.602, 4.401, 20.732], [0.189, 6.635, 15.549], [1.356, 0.911, 22.32], [4.618, 8.5, 15.636], [0.675, 1.784, 15.474], [0.291, 7.617, 18.02], [8.354, 3.849, 16.551], [2.567, 1.982, 15.465], [0.208, 2.659, 22.742], [5.131, 4.406, 20.928], [8.126, 3.268, 12.404], [2.687, 4.217, 18.616], [4.026, 6.159, 21.21], [-0.118, 4.406, 20.93], [5.47, 6.164, 22.732], [6.214, 7.277, 17.518], [9.397, 2.849, 19.128], [2.614, 7.911, 20.728], [5.13, 0.913, 20.928], [4.014, 2.66, 21.219], [2.338, 2.652, 17.367], [2.707, 0.845, 18.539], [1.904, 8.1, 13.829], [5.471, 9.657, 22.734], [2.795, 0.207, 16.589], [5.141, 7.91, 20.916], [0.037, 9.856, 16.746], [6.609, 0.912, 22.311], [4.78, 2.729, 15.381], [4.025, 9.661, 21.212], [7.874, 7.921, 18.538], [2.652, 2.662, 22.701], [2.844, 9.173, 15.267], [7.853, 4.4, 20.724], [6.603, 2.305, 16.168], [0.219, 6.162, 22.737], [10.227, 3.354, 13.534], [2.659, 9.662, 22.684], [2.982, 0.413, 14.069], [-0.118, 0.913, 20.929], [2.601, 0.923, 20.733], [4.445, 4.038, 13.78], [2.478, 7.477, 16.595], [1.357, 4.406, 22.319], [7.902, 2.661, 22.692], [3.921, 2.542, 19.184], [-0.107, 7.91, 20.92], [6.715, 9.542, 18.892], [7.865, 7.911, 20.719], [6.04, 0.805, 18.953], [8.155, 4.107, 18.553], [6.605, 2.755, 18.206], [0.218, 9.656, 22.735], [8.08, 8.95, 16.678], [1.395, 9.946, 18.962], [6.162, 4.156, 12.457], [8.95, 9.308, 13.002], [0.443, 7.032, 13.873], [7.714, 2.508, 14.34], [3.165, 7.323, 12.455], [7.287, 9.106, 12.688], [9.414, 7.536, 12.99], [6.119, 9.217, 16.68], [9.319, 9.41, 19.063]]}, "run_times": ["melt and quench of 2 cells with the learned potential PET-MAD, 64 runs (153 atoms): 1,910 to 5,342 s each on 4 vCPUs (AMD EPYC, Intel Xeon).", "r²SCAN relaxation, 128 runs (153 atoms): 105 to 599 s each on 16 vCPUs (AMD EPYC, Intel Xeon).", "HSE06 single point, 3 runs (153 atoms): 315 to 392 s each on 16 vCPUs (AMD EPYC)."]}